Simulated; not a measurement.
{"formula": "Ni2TaAl", "space_group": "Fm-3m", "property": "orbital make-up of the electronic states", "method": {"name": "r²SCAN, with Löwdin's projections of the states", "program": "our DFT code", "known_error": "In our tests on 61 crystals, our DFT code and VASP agreed within 0.05 eV on a centre and 1 point on a share nine times in ten, but another choice of orbitals often changes a share by 10 to 60% of itself, and typically moves a centre by 0.1 eV, or by 0.3 for an early metal's d and 0.7 for a metal's p."}, "notes": ["Our DFT code projects the states on free atoms' orbitals, made orthogonal by Löwdin's method, and our own script averages over energy, so counts and shares are approximate.", "A shell's centre is the mean energy of the middle 80% of its filled states, over all its element's atoms, and its marks are the means around their 10% and 90% points. Its count includes its share of the bonds, so a formally empty shell has one too.", "Energies are from the Fermi level, and states are counted down to −12 eV, or −17 for Ta 5d and Al 3p. A shell may have gaps between its marks, so its centre is a mean and needn't be a level. Weight in a distant band can pull a mark far out, and the centre too.", "Densities of states are of both spins, and are converged to about 5%, except beside narrow peaks and in dips. Those at the Fermi level are averaged over about 0.1 eV, so beside a steep edge they take in its tail.", "The rest of the states lies in shells that aren't named, such as most elements' outer s, or in no orbital, as between the atoms. Most metals' empty p shells aren't projected on, so their neighbours' counts and shares take in part of that weight.", "These states are calculated without spin–orbit coupling, which would split Ta 5d.", "The remaining notes are on the crystal's structure and ground state.", "A real form can lie above another if it is made at high pressure or temperature. DFT can also misrank two forms, as r²SCAN puts rutile above anatase, and hcp Co above bcc."], "structure": {"cell": {"a": 5.935}, "sites": [["Ni", "8c", 0.25, 0.25, 0.25], ["Ta", "4a", 0, 0, 0], ["Al", "4b", 0.5, 0.5, 0.5]], "relaxed_in": "r²SCAN", "starting_structure": "a calculated one from the Materials Project"}, "values": {"filled_shells": {"Ni 3d": {"electrons_per_atom": 8.8, "centre_eV": -2.44, "lower_mark_eV": -3.9, "upper_mark_eV": -0.8}, "Ta 5d": {"electrons_per_atom": 4.1, "centre_eV": -3.29, "lower_mark_eV": -5.8, "upper_mark_eV": -0.6}, "Al 3p": {"electrons_per_atom": 2.6, "centre_eV": -3.87, "lower_mark_eV": -6.8, "upper_mark_eV": -1.0}}, "states_at_the_fermi_level_per_eV_per_atom": 0.51, "mean_states_per_eV_per_atom_in_ranges_from_the_fermi_level": {"−1.5 to 0 eV": 0.68, "−0.3 to 0 eV": 0.81, "0 to 0.3 eV": 0.37, "0 to 1.5 eV": 0.51}, "shares_at_the_fermi_level_percent": {"Ni 3d": 51, "Ta 5d": 32, "Al 3p": 10, "the rest": 6}, "states_at_the_fermi_level_per_eV_per_atom_of_its_element": {"Ni 3d": 0.52, "Ta 5d": 0.66, "Al 3p": 0.21}}, "ground_state": {"method": "r²SCAN", "program": "our DFT code", "energy_above_hull_meV_per_atom": 13, "magnetic_order": "none"}, "notes_on_the_results": {"notes": ["Within 1.5 eV of the Fermi level the density of states, per eV and atom and averaged over about 0.1 eV, is highest (1.28) at −0.80 eV. It stays above half of that from −1.03 to −0.08 eV. Within 1.5 eV of the Fermi level it is lowest (0.060) at −1.30 eV.", "The remaining notes are on the crystal's structure and ground state.", "The crystal lies 13 meV per atom above another structure of this formula, one from Alexandria in space group P6_3/mmc."]}, "run_times": {"this_property": ["Our DFT code, r²SCAN single point with density of states (4 atoms, 10×10×10 k-mesh, 19×19×19 k-mesh for the density of states): 5 s on 4 vCPUs (AMD EPYC)."]}}